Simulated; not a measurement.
{"formula": "Sc3AsP2", "space_group": "P-3m1", "property": "optical response and colour of a metal", "method": {"name": "r²SCAN", "program": "dft", "known_error": "In our tests on 21 metals, its reflectance near 633 nm missed the measured one by 4 percentage points in the median, but by 19 to 28 in copper, TiN and AuAl₂, and in an earlier test by 38 in VN."}, "notes": ["The spectrum is that of independent particles, without local fields or spin–orbit coupling. The free electrons' damping isn't calculated, but taken as 0.1 eV. The transitions between bands are smeared by 0.1 eV, and their lifetimes, which would smooth peaks and dips, are left out.", "A reflectance is a flat surface's at normal incidence, and the colour is that of its mirror reflection in daylight. They and ε are means over polarisations. The film is free-standing and has that mean ε, and the sunlight is AM1.5G. The sphere is far smaller than the wavelength, and a value for a range is a mean over photon energy.", "The lowest plasmon is taken as the first energy at which ε₁ rises through zero with an ε₂ under 2, or under 5 if that zero is sharp. The strongest peak of energy loss can lie far higher."], "values": {"unscreened_plasma_energy_of_free_electrons_eV": 2.7, "polarisation_of_plasmon_and_onset": "none, as they are those of the mean ε", "lowest_plasmon_eV": 0.64, "interband_onset_eV": null, "width_of_clear_window_above_plasmon_eV": 0.0, "reflectance_percent": {"450 nm": 40, "550 nm": 43, "633 nm": 41, "650 nm": 41}, "permittivity_at_633_nm": {"ε1": 8.7, "ε2": 13}, "interband_ε2": {"0.5 eV": 3.0, "0.75 eV": 0.54, "1 eV": 5.2, "1.25 eV": 16, "1.5 eV": 15, "2 eV": 13, "3 eV": 12, "5 eV": 10}, "colour_CIELAB": {"L*": 71, "a*": -2, "b*": 2, "C*": 3}, "sunlight_absorbed_by_an_opaque_piece_percent": 58, "daylight_through_a_10_nm_film_percent": 31, "width_of_hyperbolic_range_eV": 0.0, "absorption_of_a_small_sphere_in_water_um2_per_um3": {"400 to 700 nm": 13, "700 to 1350 nm": 4.1}, "mean_interband_ε2_from_800_to_2500_nm": 8.0}, "structure": {"cell": {"a": 3.796, "c": 9.306}, "sites": [["Sc", "1a", 0, 0, 0], ["Sc", "2d", "1/3", "2/3", 0.3268], ["As", "1b", 0, 0, 0.5], ["P", "2d", "1/3", "2/3", 0.836]], "relaxed_in": "r²SCAN", "starting_structure": "a calculated one from the Open Quantum Materials Database"}, "ground_state": {"method": "r²SCAN", "program": "dft", "energy_above_hull_meV_per_atom": 3, "magnetic_order": "none"}, "notes_on_the_results": {"notes": ["With the transitions between bands, the lowest plasmon lies at 0.64 eV, where the mean ε₁ rises through zero and ε₂, with the free electrons' part, is 3.8. With such a loss a zero counts only if its width is under a fifth of its energy, and this one's width is 0.11 eV, which depends on the assumed damping. By axis, the lowest plasmons are: 0.65 eV across c and 0.64 eV along c.", "Up to 8 eV, the mean ε₂ of the transitions between bands has local peaks of 16 at 1.4 eV and 7.7 at 7.2 eV. It is already over 1 at 0.3 eV, the lowest energy that is looked at, so no onset is given. But it falls under 1 higher up. Counting only energies below 5 eV, it stays there longest from 0.66 eV, and that stretch ends at 0.88 eV. It is over 1 at the plasmon, so no clear window, in which it would stay under 1, opens there.", "At 633 nm, depending on the polarisation, it reflects 40% across c and 43% along c, a contrast of 3 points.", "Between 0.5 and 5 eV, a small sphere of it in water absorbs with its most prominent peak at 0.61 eV, where its cross-section for each volume is 14 μm² per μm³ and ε is −1.9 + 4.2i for the polarisation that absorbs most. By 5 eV that cross-section has risen further, to 51. The sphere's plasmon needs ε₁ near −3.5 and a small ε₂."]}, "run_times": {"this_property": ["r²SCAN single point with independent-particle optics (6 atoms, 576 k-points, 50 empty bands, k·p interpolation between the k-points): 6.5 min on 4 vCPUs (AMD EPYC)."]}}